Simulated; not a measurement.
{"material": "monolayer α-In₂Se₃ (tetrahedral In down) on Pd(100)", "family": "contacts to monolayer semiconductors", "design": {"channel": "tetra-down-In2Se3", "contact": "Pd", "face": "(100)"}, "system": "monolayer α-In₂Se₃ (tetrahedral In down) on Pd(100)", "channel": "α-In₂Se₃ (tetrahedral In down)", "contact": "Pd", "contact_structure": "fcc", "contact_face": "(100)", "method": "One unstrained sheet on a slab of the contact, relaxed in r²SCAN+rVV10 by our DFT code, with 0.1 eV of Gaussian smearing, from a structure that the learned potential PET-MAD had chosen and relaxed. The free sheet's HSE06 band edges, with spin–orbit shifts from r²SCAN in VASP, are placed by the electrostatic potential at the sheet's innermost atoms. The values are the cells' weighted mean.", "check_against_measurements": {"summary": "Against published spectra of 18 monolayers on clean conductors (such as those of Bruix et al.), hole barriers were 0.20 eV off (root mean square, and 0.64 at worst), and the change from one channel to another 0.13 eV off, while three monolayer transistors' electron barriers (Xing et al. and Liu et al.) were 0.16 to 0.63 eV under the calculated ones. The change from one contact to another is much less sure: in those spectra it was 0.23 eV off, no better than predicting no change (0.20), and in devices, mostly of thicker flakes that were calculated as one sheet, it was 0.34 eV off against 0.42, a gain that rests on one laboratory's series, with only 5 of 14 large calculated changes measured at half their size or more. One more measured contact gave no result, as its relaxation didn't settle. A later comparison, with one spectrum each of MoSSe, WSSe, PtTe₂, phosphorene, arsenene and PbI₂ (such as that of Sakano et al.), was worse: their hole barriers were 0.38 eV off (0.73 for phosphorene), and a change of channel 0.41 eV, against 0.73 for predicting none. Beyond those, only the dichalcogenides of Mo and W, PtSe₂, InSe and GaSe were compared. The other properties, the metallic compounds and most of the other contacts weren't.", "properties": {"electron barrier": {"bar": "missed, with an error of 0.23 eV in a change of contact in spectra, against 0.20 for predicting no change, though it met the bar in devices and, over all the spectra, for a change of channel", "least_change_taken_as_resolved": "0.45 eV"}, "hole barrier": {"bar": "missed, with an error of 0.23 eV in a change of contact in spectra, against 0.20 for predicting no change, though it met the bar in devices and, over all the spectra, for a change of channel", "least_change_taken_as_resolved": "0.45 eV"}}, "failed": {"a barrier's change between two contacts, against spectra": "an error in a change of 0.23 eV, against a bar of 0.40 and 0.20 for predicting no change, though it beat that against devices"}}, "limits": "This is an ideal, clean and static contact to an undoped sheet, unlike a metal that is evaporated straight onto one. The free sheet's edges are moved rigidly, which leaves out the contact's screening of the gap and the mixing of their states. Barriers read from transistors can be far lower. Only pure Fe, Co and Ni have spin, and no charge density wave is looked for, though a contact's free top layer can relax into one. The sheet can shift one thin slab's work function by up to about 0.3 eV.", "notes": ["its edges are moved with the potential at its middle, so once carriers enter a band that lies on one side, the barriers can be off by about 0.3 eV"], "caution": "Some of these results are doubtful; see the notes after them.", "definitions": "The electron barrier is the sheet's conduction edge less the Fermi level, and the hole barrier the Fermi level less its valence edge. The spacing is between the two facing planes of atoms. The work of separation parts the two without letting either relax.", "free_sheet": {"structure": "α", "lattice_A": [4.028, 4.028], "ionisation_energy_eV": 5.498, "electron_affinity_eV": 3.96}, "values": {"electron_barrier_eV": 0.208, "hole_barrier_eV": 1.329, "work_function_of_slab_underside_eV": 5.174, "vacuum_level_change_on_adding_sheet_eV": 0.273, "rigid_work_of_separation_J_per_m2": 2.019, "spacing_between_outer_planes_A": 2.064}, "cells": [{"contact_thickness": "5 planes", "contact_strains": [0.0147, -0.0236], "area_A2": 112.4, "weight": 0.5, "values": {"electron_barrier_eV": 0.213, "hole_barrier_eV": 1.325, "work_function_of_slab_underside_eV": 5.176, "vacuum_level_change_on_adding_sheet_eV": 0.277, "rigid_work_of_separation_J_per_m2": 2.018, "spacing_between_outer_planes_A": 2.065}, "largest_force_eV_per_A": 0.023, "structure_from_learned_potential": {"cell_A": [[8.056, 0.0, 0.0], [0.0, 13.953, 0.0], [0.0, 0.0, 30.466]], "symbols": ["Se", "In", "Se", "In", "Se", "Se", "In", "Se", "In", "Se", "Se", "In", "Se", "In", "Se", "Se", "In", "Se", "In", "Se", "Se", "In", "Se", "In", "Se", "Se", "In", "Se", "In", "Se", "Se", "In", "Se", "In", "Se", "Se", "In", "Se", "In", "Se", "Pd", "Pd", "Pd", "Pd", "Pd", "Pd", "Pd", "Pd", "Pd", "Pd", "Pd", "Pd", "Pd", "Pd", "Pd", "Pd", "Pd", "Pd", "Pd", "Pd", "Pd", "Pd", "Pd", "Pd", "Pd", "Pd", "Pd", "Pd", "Pd", "Pd", "Pd", "Pd", "Pd", "Pd", "Pd", "Pd", "Pd", "Pd", "Pd", "Pd", "Pd", "Pd", "Pd", "Pd", "Pd", "Pd", "Pd", "Pd", "Pd", "Pd", "Pd", "Pd", "Pd", "Pd", "Pd", "Pd", "Pd", "Pd", "Pd", "Pd", "Pd", "Pd", "Pd", "Pd", "Pd", "Pd", "Pd", "Pd", "Pd", "Pd", "Pd", "Pd", "Pd", "Pd", "Pd"], "positions_A": [[8.376, 12.787, 16.929], [8.464, 15.129, 18.485], [8.552, 17.442, 20.274], [10.408, 16.515, 22.198], [8.396, 15.305, 23.466], [12.4, 12.842, 16.77], [12.593, 15.111, 18.434], [12.59, 17.364, 20.239], [14.42, 16.5, 22.22], [12.408, 15.258, 23.442], [10.525, 16.314, 17.165], [10.427, 18.631, 18.581], [10.533, 20.944, 20.179], [12.53, 20.016, 22.043], [10.534, 18.843, 23.41], [8.372, 19.783, 17.201], [8.464, 22.279, 18.104], [8.376, 24.305, 20.003], [10.474, 23.374, 22.026], [8.456, 22.258, 23.332], [14.588, 16.416, 16.972], [14.307, 18.68, 18.481], [14.456, 20.934, 20.154], [16.534, 19.911, 22.082], [14.5, 18.831, 23.439], [12.309, 19.856, 16.992], [12.543, 22.157, 18.488], [12.462, 24.466, 20.108], [14.505, 23.415, 22.027], [12.504, 22.308, 23.378], [10.599, 23.418, 16.935], [10.417, 25.688, 18.515], [10.407, 27.869, 20.182], [12.495, 26.922, 22.095], [10.472, 25.7, 23.332], [14.407, 23.396, 16.764], [14.431, 25.674, 18.484], [14.482, 27.895, 20.174], [16.536, 26.981, 22.134], [14.528, 25.73, 23.342], [5.369, 11.16, 14.939], [5.307, 8.296, 14.848], [5.438, 5.552, 14.889], [5.314, 2.82, 14.887], [5.429, 0.063, 14.877], [2.681, 11.136, 14.937], [2.64, 8.275, 14.847], [2.707, 5.56, 14.938], [2.66, 2.828, 14.866], [2.715, 0.002, 14.953], [0.008, 11.16, 14.917], [-0.025, 8.37, 14.964], [0.03, 5.577, 14.884], [-0.01, 2.825, 14.948], [0.036, 0.085, 14.877], [6.713, 12.558, 12.902], [6.713, 9.767, 12.902], [6.713, 6.976, 12.902], [6.713, 4.186, 12.902], [6.713, 1.395, 12.902], [4.028, 12.558, 12.902], [4.028, 9.767, 12.902], [4.028, 6.976, 12.902], [4.028, 4.186, 12.902], [4.028, 1.395, 12.902], [1.343, 12.558, 12.902], [1.343, 9.767, 12.902], [1.343, 6.976, 12.902], [1.343, 4.186, 12.902], [1.343, 1.395, 12.902], [0.0, 0.0, 10.926], [0.0, 11.162, 10.926], [0.0, 8.372, 10.926], [0.0, 5.581, 10.926], [0.0, 2.791, 10.926], [5.37, 0.0, 10.926], [5.37, 11.162, 10.926], [5.37, 8.372, 10.926], [5.37, 5.581, 10.926], [5.37, 2.791, 10.926], [2.685, 0.0, 10.926], [2.685, 11.162, 10.926], [2.685, 8.372, 10.926], [2.685, 5.581, 10.926], [2.685, 2.791, 10.926], [1.343, 1.395, 8.951], [1.343, 12.558, 8.951], [1.343, 9.767, 8.951], [1.343, 6.976, 8.951], [1.343, 4.186, 8.951], [6.713, 1.395, 8.951], [6.713, 12.558, 8.951], [6.713, 9.767, 8.951], [6.713, 6.976, 8.951], [6.713, 4.186, 8.951], [4.028, 1.395, 8.951], [4.028, 12.558, 8.951], [4.028, 9.767, 8.951], [4.028, 6.976, 8.951], [4.028, 4.186, 8.951], [2.685, 2.791, 7.0], [2.685, 0.0, 7.0], [2.685, 11.162, 7.0], [2.685, 8.372, 7.0], [2.685, 5.581, 7.0], [0.0, 2.791, 7.0], [0.0, 0.0, 7.0], [0.0, 11.162, 7.0], [0.0, 8.372, 7.0], [0.0, 5.581, 7.0], [5.37, 2.791, 7.0], [5.37, 0.0, 7.0], [5.37, 11.162, 7.0], [5.37, 8.372, 7.0], [5.37, 5.581, 7.0]]}, "structure_after_dft": {"cell_A": [[8.056, 0.0, 0.0], [0.0, 13.953, 0.0], [0.0, 0.0, 30.466]], "symbols": ["Se", "In", "Se", "In", "Se", "Se", "In", "Se", "In", "Se", "Se", "In", "Se", "In", "Se", "Se", "In", "Se", "In", "Se", "Se", "In", "Se", "In", "Se", "Se", "In", "Se", "In", "Se", "Se", "In", "Se", "In", "Se", "Se", "In", "Se", "In", "Se", "Pd", "Pd", "Pd", "Pd", "Pd", "Pd", "Pd", "Pd", "Pd", "Pd", "Pd", "Pd", "Pd", "Pd", "Pd", "Pd", "Pd", "Pd", "Pd", "Pd", "Pd", "Pd", "Pd", "Pd", "Pd", "Pd", "Pd", "Pd", "Pd", "Pd", "Pd", "Pd", "Pd", "Pd", "Pd", "Pd", "Pd", "Pd", "Pd", "Pd", "Pd", "Pd", "Pd", "Pd", "Pd", "Pd", "Pd", "Pd", "Pd", "Pd", "Pd", "Pd", "Pd", "Pd", "Pd", "Pd", "Pd", "Pd", "Pd", "Pd", "Pd", "Pd", "Pd", "Pd", "Pd", "Pd", "Pd", "Pd", "Pd", "Pd", "Pd", "Pd", "Pd", "Pd", "Pd"], "positions_A": [[8.388, 12.824, 16.929], [8.417, 15.14, 18.474], [8.4, 17.566, 20.2], [10.433, 16.417, 22.07], [8.424, 15.22, 23.341], [12.366, 12.912, 16.793], [12.537, 15.198, 18.387], [12.492, 17.559, 20.186], [14.46, 16.43, 22.105], [12.446, 15.234, 23.357], [10.44, 16.352, 17.125], [10.428, 18.659, 18.552], [10.459, 21.1, 20.117], [12.487, 19.902, 22.022], [10.461, 18.756, 23.32], [8.452, 19.891, 17.139], [8.463, 22.287, 18.4], [8.394, 24.55, 20.098], [10.446, 23.327, 22.001], [8.42, 22.204, 23.295], [14.576, 16.462, 16.973], [14.419, 18.748, 18.444], [14.44, 21.084, 20.112], [16.495, 19.877, 22.0], [14.486, 18.764, 23.358], [12.338, 19.868, 16.991], [12.521, 22.265, 18.317], [12.468, 24.52, 20.1], [14.457, 23.365, 22.016], [12.458, 22.216, 23.333], [10.487, 23.475, 16.926], [10.433, 25.753, 18.501], [10.462, 28.027, 20.172], [12.464, 26.869, 22.05], [10.449, 25.66, 23.291], [14.556, 23.44, 16.748], [14.397, 25.73, 18.416], [14.444, 28.0, 20.16], [16.494, 26.857, 22.031], [14.478, 25.687, 23.316], [5.359, 11.163, 14.924], [5.33, 8.322, 14.869], [5.419, 5.559, 14.872], [5.32, 2.808, 14.871], [5.423, 0.043, 14.862], [2.676, 11.153, 14.902], [2.661, 8.296, 14.856], [2.693, 5.574, 14.939], [2.672, 2.821, 14.825], [2.702, -0.001, 14.942], [0.006, 11.152, 14.946], [-0.009, 8.358, 14.891], [0.016, 5.569, 14.84], [0.0, 2.819, 14.935], [0.025, 0.073, 14.852], [6.713, 12.558, 12.899], [6.713, 9.767, 12.899], [6.713, 6.976, 12.899], [6.713, 4.186, 12.899], [6.713, 1.395, 12.899], [4.028, 12.558, 12.899], [4.028, 9.767, 12.899], [4.028, 6.976, 12.899], [4.028, 4.186, 12.899], [4.028, 1.395, 12.899], [1.343, 12.558, 12.899], [1.343, 9.767, 12.899], [1.343, 6.976, 12.899], [1.343, 4.186, 12.899], [1.343, 1.395, 12.899], [0.0, 0.0, 10.942], [0.0, 11.162, 10.942], [0.0, 8.372, 10.942], [0.0, 5.581, 10.942], [0.0, 2.791, 10.942], [5.37, 0.0, 10.942], [5.37, 11.162, 10.942], [5.37, 8.372, 10.942], [5.37, 5.581, 10.942], [5.37, 2.791, 10.942], [2.685, 0.0, 10.942], [2.685, 11.162, 10.942], [2.685, 8.372, 10.942], [2.685, 5.581, 10.942], [2.685, 2.791, 10.942], [1.343, 1.395, 8.993], [1.343, 12.558, 8.993], [1.343, 9.767, 8.993], [1.343, 6.976, 8.993], [1.343, 4.186, 8.993], [6.713, 1.395, 8.993], [6.713, 12.558, 8.993], [6.713, 9.767, 8.993], [6.713, 6.976, 8.993], [6.713, 4.186, 8.993], [4.028, 1.395, 8.993], [4.028, 12.558, 8.993], [4.028, 9.767, 8.993], [4.028, 6.976, 8.993], [4.028, 4.186, 8.993], [2.685, 2.791, 7.058], [2.685, 0.0, 7.058], [2.685, 11.162, 7.058], [2.685, 8.372, 7.058], [2.685, 5.581, 7.058], [0.0, 2.791, 7.058], [0.0, 0.0, 7.058], [0.0, 11.162, 7.058], [0.0, 8.372, 7.058], [0.0, 5.581, 7.058], [5.37, 2.791, 7.058], [5.37, 0.0, 7.058], [5.37, 11.162, 7.058], [5.37, 8.372, 7.058], [5.37, 5.581, 7.058]]}}, {"contact_thickness": "6 planes", "contact_strains": [0.0147, -0.0236], "area_A2": 112.4, "weight": 0.5, "values": {"electron_barrier_eV": 0.203, "hole_barrier_eV": 1.334, "work_function_of_slab_underside_eV": 5.173, "vacuum_level_change_on_adding_sheet_eV": 0.269, "rigid_work_of_separation_J_per_m2": 2.019, "spacing_between_outer_planes_A": 2.063}, "largest_force_eV_per_A": 0.032, "structure_from_learned_potential": {"cell_A": [[8.056, 0.0, 0.0], [0.0, 13.953, 0.0], [0.0, 0.0, 32.444]], "symbols": ["Se", "In", "Se", "In", "Se", "Se", "In", "Se", "In", "Se", "Se", "In", "Se", "In", "Se", "Se", "In", "Se", "In", "Se", "Se", "In", "Se", "In", "Se", "Se", "In", "Se", "In", "Se", "Se", "In", "Se", "In", "Se", "Se", "In", "Se", "In", "Se", "Pd", "Pd", "Pd", "Pd", "Pd", "Pd", "Pd", "Pd", "Pd", "Pd", "Pd", "Pd", "Pd", "Pd", "Pd", "Pd", "Pd", "Pd", "Pd", "Pd", "Pd", "Pd", "Pd", "Pd", "Pd", "Pd", "Pd", "Pd", "Pd", "Pd", "Pd", "Pd", "Pd", "Pd", "Pd", "Pd", "Pd", "Pd", "Pd", "Pd", "Pd", "Pd", "Pd", "Pd", "Pd", "Pd", "Pd", "Pd", "Pd", "Pd", "Pd", "Pd", "Pd", "Pd", "Pd", "Pd", "Pd", "Pd", "Pd", "Pd", "Pd", "Pd", "Pd", "Pd", "Pd", "Pd", "Pd", "Pd", "Pd", "Pd", "Pd", "Pd", "Pd", "Pd", "Pd", "Pd", "Pd", "Pd", "Pd", "Pd", "Pd", "Pd", "Pd", "Pd", "Pd", "Pd", "Pd", "Pd", "Pd", "Pd"], "positions_A": [[5.272, 9.803, 18.878], [5.298, 12.08, 20.542], [5.438, 14.31, 22.241], [7.447, 13.469, 24.154], [5.443, 12.261, 25.428], [9.362, 9.83, 18.642], [9.257, 12.146, 20.333], [9.439, 14.277, 22.217], [11.466, 13.459, 24.172], [9.458, 12.255, 25.444], [7.176, 13.341, 18.954], [7.333, 15.576, 20.571], [7.532, 17.804, 22.184], [9.465, 16.949, 24.076], [7.482, 15.764, 25.442], [5.243, 16.699, 19.219], [5.236, 19.201, 20.119], [5.399, 21.176, 21.977], [7.437, 20.38, 24.047], [5.428, 19.231, 25.357], [11.351, 13.33, 19.073], [11.24, 15.596, 20.596], [11.471, 17.837, 22.166], [13.517, 16.897, 24.105], [11.481, 15.781, 25.43], [9.292, 16.76, 18.999], [9.249, 19.149, 20.387], [9.386, 21.282, 22.067], [11.471, 20.343, 23.978], [9.472, 19.264, 25.364], [7.31, 20.395, 18.85], [7.351, 22.708, 20.372], [7.447, 24.801, 22.11], [9.465, 23.879, 24.161], [7.395, 22.707, 25.325], [11.224, 20.381, 18.897], [11.346, 22.692, 20.456], [11.425, 24.779, 22.186], [13.446, 23.941, 24.06], [11.501, 22.641, 25.318], [5.38, 11.247, 16.869], [5.34, 8.365, 16.884], [5.374, 5.593, 16.916], [5.337, 2.828, 16.862], [5.422, 0.044, 16.956], [2.714, 11.202, 16.917], [2.666, 8.349, 16.928], [2.677, 5.482, 16.79], [2.665, 2.783, 16.932], [2.726, 0.06, 16.85], [-0.006, 11.184, 16.89], [-0.034, 8.326, 16.93], [0.033, 5.453, 16.778], [-0.069, 2.739, 16.902], [0.088, 0.023, 16.835], [6.713, 12.558, 14.88], [6.713, 9.767, 14.88], [6.713, 6.976, 14.88], [6.713, 4.186, 14.88], [6.713, 1.395, 14.88], [4.028, 12.558, 14.88], [4.028, 9.767, 14.88], [4.028, 6.976, 14.88], [4.028, 4.186, 14.88], [4.028, 1.395, 14.88], [1.343, 12.558, 14.88], [1.343, 9.767, 14.88], [1.343, 6.976, 14.88], [1.343, 4.186, 14.88], [1.343, 1.395, 14.88], [0.0, 0.0, 12.909], [0.0, 11.162, 12.909], [0.0, 8.372, 12.909], [0.0, 5.581, 12.909], [0.0, 2.791, 12.909], [5.37, 0.0, 12.909], [5.37, 11.162, 12.909], [5.37, 8.372, 12.909], [5.37, 5.581, 12.909], [5.37, 2.791, 12.909], [2.685, 0.0, 12.909], [2.685, 11.162, 12.909], [2.685, 8.372, 12.909], [2.685, 5.581, 12.909], [2.685, 2.791, 12.909], [1.343, 1.395, 10.926], [1.343, 12.558, 10.926], [1.343, 9.767, 10.926], [1.343, 6.976, 10.926], [1.343, 4.186, 10.926], [6.713, 1.395, 10.926], [6.713, 12.558, 10.926], [6.713, 9.767, 10.926], [6.713, 6.976, 10.926], [6.713, 4.186, 10.926], [4.028, 1.395, 10.926], [4.028, 12.558, 10.926], [4.028, 9.767, 10.926], [4.028, 6.976, 10.926], [4.028, 4.186, 10.926], [2.685, 2.791, 8.958], [2.685, 0.0, 8.958], [2.685, 11.162, 8.958], [2.685, 8.372, 8.958], [2.685, 5.581, 8.958], [0.0, 2.791, 8.958], [0.0, 0.0, 8.958], [0.0, 11.162, 8.958], [0.0, 8.372, 8.958], [0.0, 5.581, 8.958], [5.37, 2.791, 8.958], [5.37, 0.0, 8.958], [5.37, 11.162, 8.958], [5.37, 8.372, 8.958], [5.37, 5.581, 8.958], [4.028, 4.186, 7.0], [4.028, 1.395, 7.0], [4.028, 12.558, 7.0], [4.028, 9.767, 7.0], [4.028, 6.976, 7.0], [1.343, 4.186, 7.0], [1.343, 1.395, 7.0], [1.343, 12.558, 7.0], [1.343, 9.767, 7.0], [1.343, 6.976, 7.0], [6.713, 4.186, 7.0], [6.713, 1.395, 7.0], [6.713, 12.558, 7.0], [6.713, 9.767, 7.0], [6.713, 6.976, 7.0]]}, "structure_after_dft": {"cell_A": [[8.056, 0.0, 0.0], [0.0, 13.953, 0.0], [0.0, 0.0, 32.444]], "symbols": ["Se", "In", "Se", "In", "Se", "Se", "In", "Se", "In", "Se", "Se", "In", "Se", "In", "Se", "Se", "In", "Se", "In", "Se", "Se", "In", "Se", "In", "Se", "Se", "In", "Se", "In", "Se", "Se", "In", "Se", "In", "Se", "Se", "In", "Se", "In", "Se", "Pd", "Pd", "Pd", "Pd", "Pd", "Pd", "Pd", "Pd", "Pd", "Pd", "Pd", "Pd", "Pd", "Pd", "Pd", "Pd", "Pd", "Pd", "Pd", "Pd", "Pd", "Pd", "Pd", "Pd", "Pd", "Pd", "Pd", "Pd", "Pd", "Pd", "Pd", "Pd", "Pd", "Pd", "Pd", "Pd", "Pd", "Pd", "Pd", "Pd", "Pd", "Pd", "Pd", "Pd", "Pd", "Pd", "Pd", "Pd", "Pd", "Pd", "Pd", "Pd", "Pd", "Pd", "Pd", "Pd", "Pd", "Pd", "Pd", "Pd", "Pd", "Pd", "Pd", "Pd", "Pd", "Pd", "Pd", "Pd", "Pd", "Pd", "Pd", "Pd", "Pd", "Pd", "Pd", "Pd", "Pd", "Pd", "Pd", "Pd", "Pd", "Pd", "Pd", "Pd", "Pd", "Pd", "Pd", "Pd", "Pd", "Pd"], "positions_A": [[5.089, 9.876, 18.875], [5.045, 12.178, 20.457], [5.056, 14.581, 22.174], [7.049, 13.385, 24.057], [5.032, 12.184, 25.304], [9.148, 9.913, 18.696], [8.962, 12.202, 20.347], [9.029, 14.586, 22.16], [11.08, 13.387, 24.04], [9.067, 12.196, 25.311], [6.931, 13.476, 18.916], [7.095, 15.746, 20.42], [7.071, 18.112, 22.108], [9.034, 16.872, 24.022], [7.032, 15.716, 25.332], [4.993, 16.872, 19.128], [4.992, 19.246, 20.424], [5.067, 21.589, 22.065], [7.058, 20.342, 23.984], [5.045, 19.19, 25.284], [11.063, 13.297, 19.028], [11.071, 15.604, 20.486], [11.059, 18.122, 22.12], [13.079, 16.858, 24.005], [11.059, 15.719, 25.31], [9.172, 16.888, 18.978], [9.013, 19.263, 20.326], [9.048, 21.574, 22.066], [11.072, 20.298, 23.979], [9.055, 19.197, 25.312], [6.951, 20.39, 18.825], [7.121, 22.73, 20.354], [7.072, 25.023, 22.12], [9.049, 23.828, 24.0], [7.038, 22.664, 25.285], [11.053, 20.474, 18.958], [11.099, 22.782, 20.451], [11.054, 25.054, 22.125], [13.075, 23.819, 23.992], [11.064, 22.636, 25.257], [5.353, 11.219, 16.842], [5.353, 8.341, 16.885], [5.381, 5.573, 16.878], [5.363, 2.791, 16.809], [5.373, 0.023, 16.912], [2.678, 11.163, 16.927], [2.683, 8.346, 16.887], [2.708, 5.512, 16.815], [2.686, 2.792, 16.917], [2.698, 0.052, 16.794], [-0.039, 11.2, 16.851], [-0.011, 8.35, 16.886], [0.044, 5.535, 16.84], [-0.044, 2.778, 16.85], [0.048, 0.025, 16.839], [6.713, 12.558, 14.871], [6.713, 9.767, 14.871], [6.713, 6.976, 14.871], [6.713, 4.186, 14.871], [6.713, 1.395, 14.871], [4.028, 12.558, 14.871], [4.028, 9.767, 14.871], [4.028, 6.976, 14.871], [4.028, 4.186, 14.871], [4.028, 1.395, 14.871], [1.343, 12.558, 14.871], [1.343, 9.767, 14.871], [1.343, 6.976, 14.871], [1.343, 4.186, 14.871], [1.343, 1.395, 14.871], [0.0, 0.0, 12.91], [0.0, 11.162, 12.91], [0.0, 8.372, 12.91], [0.0, 5.581, 12.91], [0.0, 2.791, 12.91], [5.37, 0.0, 12.91], [5.37, 11.162, 12.91], [5.37, 8.372, 12.91], [5.37, 5.581, 12.91], [5.37, 2.791, 12.91], [2.685, 0.0, 12.91], [2.685, 11.162, 12.91], [2.685, 8.372, 12.91], [2.685, 5.581, 12.91], [2.685, 2.791, 12.91], [1.343, 1.395, 10.957], [1.343, 12.558, 10.957], [1.343, 9.767, 10.957], [1.343, 6.976, 10.957], [1.343, 4.186, 10.957], [6.713, 1.395, 10.957], [6.713, 12.558, 10.957], [6.713, 9.767, 10.957], [6.713, 6.976, 10.957], [6.713, 4.186, 10.957], [4.028, 1.395, 10.957], [4.028, 12.558, 10.957], [4.028, 9.767, 10.957], [4.028, 6.976, 10.957], [4.028, 4.186, 10.957], [2.685, 2.791, 9.01], [2.685, 0.0, 9.01], [2.685, 11.162, 9.01], [2.685, 8.372, 9.01], [2.685, 5.581, 9.01], [0.0, 2.791, 9.01], [0.0, 0.0, 9.01], [0.0, 11.162, 9.01], [0.0, 8.372, 9.01], [0.0, 5.581, 9.01], [5.37, 2.791, 9.01], [5.37, 0.0, 9.01], [5.37, 11.162, 9.01], [5.37, 8.372, 9.01], [5.37, 5.581, 9.01], [4.028, 4.186, 7.071], [4.028, 1.395, 7.071], [4.028, 12.558, 7.071], [4.028, 9.767, 7.071], [4.028, 6.976, 7.071], [1.343, 4.186, 7.071], [1.343, 1.395, 7.071], [1.343, 12.558, 7.071], [1.343, 9.767, 7.071], [1.343, 6.976, 7.071], [6.713, 4.186, 7.071], [6.713, 1.395, 7.071], [6.713, 12.558, 7.071], [6.713, 9.767, 7.071], [6.713, 6.976, 7.071]]}}], "notes_on_the_results": {"notes": ["the sheet is polar, so its ionisation energy and affinity are those of the side that faces the contact; on the free sheet's far side the vacuum level differs from that side's by +1.36 eV, in r²SCAN", "in the slab's own method the sheet's conduction edge lies at +0.04 eV from the Fermi level, so with 0.1 eV of smearing electrons enter that band and hold the Fermi level there; the electron barrier uses HSE06's edge with its spin–orbit shift, which lies at +0.17 eV from that one", "a bond in the sheet has changed by over 10%, so the barriers only say where the free sheet's edges would lie"]}, "run_times": ["starting structure from the learned potential PET-MAD, 2 runs (115 to 130 atoms): 134 to 169 s each on 16 vCPUs (AMD EPYC).", "r²SCAN+rVV10 relaxation in our DFT code, 2 runs (115 to 130 atoms): 1,918 to 5,025 s each on 60 vCPUs (Intel Xeon).", "r²SCAN+rVV10 single point in our DFT code, 2 runs (115 to 130 atoms): 251 to 267 s each on 60 vCPUs (AMD EPYC, Intel Xeon).", "r²SCAN+rVV10 single points on the whole and its two parts in our DFT code, 2 runs (115 to 130 atoms): 220 to 225 s each on 60 vCPUs (AMD EPYC, Intel Xeon)."]}